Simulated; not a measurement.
{"formula": "Sm2Cu2In", "space_group": "P4/mbm", "property": "orbital make-up of the electronic states", "method": {"name": "r²SCAN, with Löwdin's projections of the states", "program": "our DFT code", "known_error": "In our tests on 61 crystals, our DFT code and VASP agreed within 0.05 eV on a centre and 1 point on a share nine times in ten, but another choice of orbitals often changes a share by 10 to 60% of itself, and typically moves a centre by 0.1 eV, or by 0.3 for an early metal's d and 0.7 for a metal's p."}, "notes": ["Our DFT code projects the states on free atoms' orbitals, made orthogonal by Löwdin's method, and our own script averages over energy, so counts and shares are approximate.", "A shell's centre is the mean energy of the middle 80% of its filled states, over all its element's atoms, and its marks are the means around their 10% and 90% points. Its count includes its share of the bonds, so a formally empty shell has one too.", "Energies are from the Fermi level, and states are counted down to −12 eV, or −17 for Sm 5d, In 5s and In 5p. A shell may have gaps between its marks, so its centre is a mean and needn't be a level. Weight in a distant band can pull a mark far out, and the centre too.", "Densities of states are of both spins, and are converged to about 5%, except beside narrow peaks and in dips. Those at the Fermi level are averaged over about 0.1 eV, so beside a steep edge they take in its tail.", "The rest of the states lies in shells that aren't named, such as most elements' outer s, or in no orbital, as between the atoms. Most metals' empty p shells aren't projected on, so their neighbours' counts and shares take in part of that weight.", "The d shell of Sm is wide enough to take in part of the neighbours' states, so its weight in the filled states and at the Fermi level can be too high.", "These states are calculated without spin–orbit coupling, which would split In 5p.", "The remaining notes are on the crystal's structure and ground state.", "Sm is calculated as trivalent, with its 4f electrons held in the core, so their moment and levels are left out. Its PAW file is pslibrary's, regenerated with an added f projector that was set by agreement with VASP."], "structure": {"cell": {"a": 7.612, "c": 3.8}, "sites": [["Sm", "4g", 0.1752, 0.6752, 0], ["Cu", "4h", 0.3818, 0.8818, 0.5], ["In", "2b", 0, 0, 0.5]], "relaxed_in": "r²SCAN", "starting_structure": "a calculated one from the Open Quantum Materials Database"}, "values": {"filled_shells": {"Sm 5d": {"electrons_per_atom": 2.3, "centre_eV": -2.07, "lower_mark_eV": -4.8, "upper_mark_eV": -0.2}, "Cu 3d": {"electrons_per_atom": 9.7, "centre_eV": -3.32, "lower_mark_eV": -3.8, "upper_mark_eV": -2.8}, "In 5s": {"electrons_per_atom": 1.2, "centre_eV": -5.62, "lower_mark_eV": -6.9, "upper_mark_eV": -2.4}, "In 5p": {"electrons_per_atom": 2.4, "centre_eV": -1.91, "lower_mark_eV": -4.4, "upper_mark_eV": -0.3}}, "states_at_the_fermi_level_per_eV_per_atom": 0.71, "mean_states_per_eV_per_atom_in_ranges_from_the_fermi_level": {"−1.5 to 0 eV": 0.58, "−0.3 to 0 eV": 0.73, "0 to 0.3 eV": 0.6, "0 to 1.5 eV": 0.63}, "shares_at_the_fermi_level_percent": {"Sm 5d": 60, "In 5p": 17, "Cu 3d": 5, "In 5s": 1, "the rest": 17}, "states_at_the_fermi_level_per_eV_per_atom_of_its_element": {"Sm 5d": 1.07, "Cu 3d": 0.092, "In 5s": 0.025, "In 5p": 0.59}}, "ground_state": {"method": "r²SCAN", "program": "our DFT code", "energy_above_hull_meV_per_atom": 0, "magnetic_order_without_4f_moments": "none"}, "notes_on_the_results": {"notes": ["Within 1.5 eV of the Fermi level the density of states, per eV and atom and averaged over about 0.1 eV, is highest (0.80) at +0.80 eV. It stays above half of that from −1.48 to +1.43 eV. Within 1.5 eV of the Fermi level it is lowest (0.34) at the upper end of that range."]}, "run_times": {"this_property": ["Our DFT code, r²SCAN single point with density of states (10 atoms, 225 k-points, 1,377-point k-mesh for the density of states): 21 s on 16 vCPUs (AMD EPYC)."]}}